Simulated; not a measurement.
{"formula": "Y2NiAuGa4", "space_group": "Amm2", "property": "orbital make-up of the electronic states", "method": {"name": "r²SCAN, with Löwdin's projections of the states", "program": "our DFT code", "known_error": "In our tests on 61 crystals, our DFT code and VASP agreed within 0.05 eV on a centre and 1 point on a share nine times in ten, but another choice of orbitals often changes a share by 10 to 60% of itself, and typically moves a centre by 0.1 eV, or by 0.3 for an early metal's d and 0.7 for a metal's p."}, "notes": ["Our DFT code projects the states on free atoms' orbitals, made orthogonal by Löwdin's method, and our own script averages over energy, so counts and shares are approximate.", "A shell's centre is the mean energy of the middle 80% of its filled states, over all its element's atoms, and its marks are the means around their 10% and 90% points. Its count includes its share of the bonds, so a formally empty shell has one too.", "Energies are from the Fermi level, and states are counted down to −12 eV, or −17 for Y 4d, Ga 4s and Ga 4p. A shell may have gaps between its marks, so its centre is a mean and needn't be a level. Weight in a distant band can pull a mark far out, and the centre too.", "Densities of states are of both spins, and are converged to about 5%, except beside narrow peaks and in dips. Those at the Fermi level are averaged over about 0.1 eV, so beside a steep edge they take in its tail.", "The rest of the states lies in shells that aren't named, such as most elements' outer s, or in no orbital, as between the atoms. Most metals' empty p shells aren't projected on, so their neighbours' counts and shares take in part of that weight.", "The d shell of Y is wide enough to take in part of the neighbours' states, so its weight in the filled states and at the Fermi level can be too high.", "These states are calculated without spin–orbit coupling, which would split Au 5d."], "values": {"filled_shells": {"Y 4d": {"electrons_per_atom": 2.2, "centre_eV": -2.72, "lower_mark_eV": -7.3, "upper_mark_eV": -0.5}, "Ni 3d": {"electrons_per_atom": 8.8, "centre_eV": -1.88, "lower_mark_eV": -2.8, "upper_mark_eV": -1.0}, "Au 5d": {"electrons_per_atom": 9.4, "centre_eV": -5.78, "lower_mark_eV": -6.9, "upper_mark_eV": -4.2}, "Ga 4s": {"electrons_per_atom": 1.1, "centre_eV": -6.89, "lower_mark_eV": -9.5, "upper_mark_eV": -2.6}, "Ga 4p": {"electrons_per_atom": 2.3, "centre_eV": -3.22, "lower_mark_eV": -7.5, "upper_mark_eV": -0.8}}, "states_at_the_fermi_level_per_eV_per_atom": 0.23, "mean_states_per_eV_per_atom_in_ranges_from_the_fermi_level": {"−1.5 to 0 eV": 0.57, "−0.3 to 0 eV": 0.25, "0 to 0.3 eV": 0.21, "0 to 1.5 eV": 0.37}, "shares_at_the_fermi_level_percent": {"Y 4d": 43, "Ga 4p": 31, "Ni 3d": 14, "Ga 4s": 4, "Au 5d": 3, "the rest": 6}, "states_at_the_fermi_level_per_eV_per_atom_of_its_element": {"Y 4d": 0.4, "Ni 3d": 0.26, "Au 5d": 0.058, "Ga 4s": 0.017, "Ga 4p": 0.14}}, "structure": {"cell": {"a": 6.584, "b": 4.337, "c": 10.095}, "sites": [["Y", "2a", 0, 0, 0], ["Y", "2b", 0.5, 0, 0.1684], ["Ni", "2a", 0, 0, 0.2859], ["Au", "2b", 0.5, 0, 0.8786], ["Ga", "4c", 0.1879, 0, 0.7103], ["Ga", "4c", 0.2912, 0, 0.4501]], "relaxed_in": "r²SCAN", "starting_structure": "a calculated one from the Open Quantum Materials Database"}, "ground_state": {"method": "r²SCAN", "program": "our DFT code", "energy_above_hull_meV_per_atom": 49, "magnetic_order": "none"}, "notes_on_the_results": {"notes": ["Within 1.5 eV of the Fermi level the density of states, per eV and atom and averaged over about 0.1 eV, is highest (0.94) at the lower end of that range. Within 1.5 eV of the Fermi level it is lowest (0.19) at +0.20 eV."]}, "run_times": {"this_property": ["Our DFT code, r²SCAN single point with density of states (8 atoms, 486 k-points, 2,890-point k-mesh for the density of states): 52 s on 16 vCPUs (AMD EPYC)."]}}